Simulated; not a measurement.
{"formula": "Ag10Si4O13", "space_group": "P-1", "property": "point defect", "of": {"defect": "Cl on O's site", "site": ["O", "2i", 0.1768, 0.1185, 0.2231]}, "method": {"name": "HSE06 supercell at one k-point, with the atoms held where r²SCAN left them after a search in PBEsol, and corrected for its size", "program": "VASP 6.6.1, with our DFT code for the band gap and the permittivities, and pydefect 0.10.1 for the correction"}, "notes": ["Charges from +1 to −1 were calculated, in a supercell of 108 atoms whose images lie 10.9 Å apart. There, at one mean-value k-point, away from Γ, VASP relaxed eleven defect structures with PBEsol, and then, with r²SCAN, the best at each charge that the defect held. A relaxation stops, often at its first step in the second functional, once it is predicted to gain under 4 meV more in the first or 8 meV in the second, and that gain is counted. One that runs out of steps may have up to 50 meV left. The size correction (after Kumagai and Oba) uses a static permittivity of 9.8 to 15.2 by axis. Of three sites it is on the one that is lowest at a charge of +1, by 0.10 and 1.69 eV in PBEsol. Its other charges were started only there, and on another site its levels may differ. Of the 13 sites that O has, only three were calculated.", "Only the nearest neighbours are listed, so longer bonds may be left out.", "A shallow level's depth isn't the hybrid's own, since the model takes its mass and permittivity from the study in r²SCAN.", "The remaining notes are on the crystal's structure and ground state.", "r²SCAN puts Cu's and Ag's filled d levels too high, so such a compound's gap is typically 0.8 to 1.5 eV too narrow, and can close."], "caution": "Some of these results are doubtful; see the notes after them.", "structure": {"cell": {"a": 7.996, "b": 9.211, "c": 11.367, "alpha": 112.49, "beta": 98.25, "gamma": 101.56}, "sites": [["Ag", "2i", 0.0114, 0.1968, 0.076], ["Ag", "2i", 0.1231, 0.5983, 0.1341], ["Ag", "2i", 0.1678, 0.7192, 0.4202], ["Ag", "2i", 0.1539, 0.4058, 0.4205], ["Ag", "2i", 0.2131, 0.1654, 0.5626], ["Ag", "2i", 0.3208, 0.3695, 0.9295], ["Ag", "2i", 0.3049, 0.0693, 0.0606], ["Ag", "2i", 0.3836, 0.7673, 0.0431], ["Ag", "2i", 0.4269, 0.8691, 0.3282], ["Ag", "2i", 0.4297, 0.267, 0.4076], ["Si", "2i", 0.0716, 0.966, 0.2499], ["Si", "2i", 0.2159, 0.577, 0.7451], ["Si", "2i", 0.2637, 0.9106, 0.7344], ["Si", "2i", 0.4464, 0.5118, 0.2511], ["O", "2i", 0.0158, 0.791, 0.1226], ["O", "2i", 0.1093, -0.005, 0.7082], ["O", "2i", 0.1154, 0.4093, 0.6166], ["O", "2i", 0.1572, 0.7287, 0.7216], ["O", "2i", 0.1691, 0.5797, 0.8793], ["O", "2i", 0.1768, 0.1185, 0.2231], ["O", "2i", 0.1893, 0.9588, 0.376], ["O", "2i", 0.2745, 0.4215, 0.1271], ["O", "2i", 0.3675, 0.8872, 0.6208], ["O", "2i", 0.3894, 0.5578, 0.3892], ["O", "2i", 0.3914, 0.0143, 0.8809], ["O", "2i", 0.4311, 0.6176, 0.7606], ["O", "2i", 0.4318, 0.3268, 0.7556]], "relaxed_in": "r²SCAN", "starting_structure": "a measured one from the Crystallography Open Database"}, "values": {"host_band_gap_eV": 1.63, "stable_charges": [1, 0], "transition_levels": [{"charges": "+1/0", "above_valence_band_eV": 1.58, "below_conduction_band_eV": 0.05, "kind": "shallow donor"}]}, "ground_state": {"method": "r²SCAN", "program": "our DFT code", "energy_above_hull_meV_per_atom": 23, "magnetic_order": "none"}, "notes_on_the_results": {"notes": ["VASP then ran HSE06 on two of the defect's structures and on the perfect cell, with the atoms held. Those are the states that were stable in r²SCAN or might become so, and the hybrid hasn't tested any other charge. The valence-band top is the perfect cell's highest level, moved by r²SCAN's step from its k-point to the true top, and the gap of 1.6 eV is HSE06's by our DFT code.", "As the Fermi level rises through the gap, the defect's charge goes from +1 to 0. (+1/0) is shallow: no deeper state of its electron was found, and a hydrogen-like model with a calculated band mass of 0.52 free-electron masses binds it by roughly 0.052 eV. No negative state was found to be stable in the gap.", "Counting from the valence-band top, the study from r²SCAN's energies, in the same gap, has (+1/0) shallow, about 0.052 eV from the conduction-band bottom by a hydrogen-like model.", "At a charge of +1, it has 1 Si at 2.21 Å and 4 Ag at 2.44 to 2.95 Å, where O had 1 Si at 1.64 Å and 4 Ag at 2.18 to 2.80 Å.", "In HSE06 some of the charge is in a band at a charge of 0, so that state is left out.", "At a charge of −1 the extra electrons spread widely from each of the search's usual starting structures that settled in PBEsol, whose conduction band lies too low. So three distorted starting structures were relaxed again at a k-point where that band lies 0.38 eV higher. None gave a settled structure with those electrons localised in the gap. A DX centre isn't ruled out.", "These further numbers aren't settled. A state at a charge of 0 isn't counted, since some of the charge is in a band. If it is counted, then by HSE06's own states, at +1 and 0, (+1/0) lies 0.51 eV inside the conduction band. The energy of so spread an electron depends on the cell. At its one k-point, the perfect crystal's lowest empty level lies 0.50 eV above the conduction-band bottom, and the electron gains up to 0.09 eV by exchange with itself.", "The remaining notes are on the crystal's structure and ground state.", "The crystal's relaxation moved far from the starting structure."], "on_the_method": {"known_error": "Twenty donors' levels were 0.13 eV from measured ones on average, but the eight deeper than 0.1 eV were 0.3 off and the worst 1.2."}}, "run_times": {"this_property": ["Our DFT code, r²SCAN single point (54 atoms, 18 k-points): 15 s on 16 vCPUs (AMD EPYC).", "Our DFT code, HSE06 single point with band energies (54 atoms, 12 k-points, bands at 1 k-point): 7.5 min on 32 vCPUs (AMD EPYC).", "Our DFT code, r²SCAN single point with band energies (54 atoms, 36 k-points, bands at 4 k-points): 28 s on 16 vCPUs (AMD EPYC).", "Our DFT code, r²SCAN DFPT Γ-point phonons, permittivity and Born charges with their ground state (54 atoms, 60 k-points, further k-points of its own for the field's response): 61 min on 16 vCPUs (AMD EPYC).", "pydefect, finite-size charge corrections, 11 runs: 2 to 6 s each on 4 vCPUs (Intel Xeon), summing to 26 s.", "Its runs, timed or not, include those on the perfect crystal, and the semilocal search for the defect's structures."]}}